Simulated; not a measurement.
{"formula": "Y3ZrZn4", "space_group": "P4/mmm", "property": "orbital make-up of the electronic states", "method": {"name": "r²SCAN, with Löwdin's projections of the states", "program": "our DFT code", "known_error": "In our tests on 61 crystals, our DFT code and VASP agreed within 0.05 eV on a centre and 1 point on a share nine times in ten, but another choice of orbitals often changes a share by 10 to 60% of itself, and typically moves a centre by 0.1 eV, or by 0.3 for an early metal's d and 0.7 for a metal's p."}, "notes": ["Our DFT code projects the states on free atoms' orbitals, made orthogonal by Löwdin's method, and our own script averages over energy, so counts and shares are approximate.", "A shell's centre is the mean energy of the middle 80% of its filled states, over all its element's atoms, and its marks are the means around their 10% and 90% points. Its count includes its share of the bonds, so a formally empty shell has one too.", "In our tests against measurement (in arXiv:1505.05245 and arXiv:2007.11150), r²SCAN put the d states of Zn and Cd 1.6 to 3.2 eV too high.", "Energies are from the Fermi level, and states are counted down to −17 eV. A shell may have gaps between its marks, so its centre is a mean and needn't be a level. Weight in a distant band can pull a mark far out, and the centre too.", "Densities of states are of both spins, and are converged to about 5%, except beside narrow peaks and in dips. Those at the Fermi level are averaged over about 0.1 eV, so beside a steep edge they take in its tail.", "The rest of the states lies in shells that aren't named, such as most elements' outer s, or in no orbital, as between the atoms. Most metals' empty p shells aren't projected on, so their neighbours' counts and shares take in part of that weight.", "The d shell of Y is wide enough to take in part of the neighbours' states, so its weight in the filled states and at the Fermi level can be too high."], "caution": "The crystal's structure or ground state is in some doubt; see the notes after the results.", "structure": {"cell": {"a": 3.515, "c": 13.907}, "sites": [["Y", "1a", 0, 0, 0], ["Y", "2g", 0, 0, 0.2598], ["Zr", "1b", 0, 0, 0.5], ["Zn", "2h", 0.5, 0.5, 0.13], ["Zn", "2h", 0.5, 0.5, 0.3925]], "relaxed_in": "r²SCAN", "starting_structure": "a calculated one from the Alexandria database"}, "values": {"filled_shells": {"Y 4d": {"electrons_per_atom": 2.5, "centre_eV": -1.75, "lower_mark_eV": -4.7, "upper_mark_eV": -0.2}, "Zr 4d": {"electrons_per_atom": 3.5, "centre_eV": -1.6, "lower_mark_eV": -4.7, "upper_mark_eV": -0.3}, "Zn 3d": {"electrons_per_atom": 9.9, "centre_eV": -7.2, "lower_mark_eV": -7.3, "upper_mark_eV": -7.1}}, "states_at_the_fermi_level_per_eV_per_atom": 0.75, "mean_states_per_eV_per_atom_in_ranges_from_the_fermi_level": {"−1.5 to 0 eV": 0.72, "−0.3 to 0 eV": 0.73, "0 to 0.3 eV": 0.7, "0 to 1.5 eV": 0.68}, "shares_at_the_fermi_level_percent": {"Y 4d": 63, "Zr 4d": 13, "Zn 3d": 1, "the rest": 23}, "states_at_the_fermi_level_per_eV_per_atom_of_its_element": {"Y 4d": 1.26, "Zr 4d": 0.78, "Zn 3d": 0.018}}, "ground_state": {"method": "r²SCAN", "program": "our DFT code", "energy_above_hull_meV_per_atom": 21, "magnetic_order": "antiferromagnetic"}, "notes_on_the_results": {"notes": ["Within 1.5 eV of the Fermi level the density of states, per eV and atom and averaged over about 0.1 eV, is highest (1.06) at +1.40 eV. Within 1.5 eV of the Fermi level it is lowest (0.47) at +0.55 eV.", "The remaining notes are on the crystal's structure and ground state.", "DFT often gives a metal weak moments that the real one lacks, so this one's may not be real."]}, "run_times": {"this_property": ["Our DFT code, r²SCAN single point with density of states (32 atoms, 7×7×7 k-mesh, 13×13×13 k-mesh for the density of states, spin-polarised): 6.3 min on 16 vCPUs (AMD EPYC)."]}}